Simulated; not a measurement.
{"subject": "A step of wet etching: the Si–O bond of Si(OSiH₃)(OH)F–OSiH₃, attacked in water by H₃PO₄, with 3 further water molecules", "context": "The cluster is a free molecule that stands for one site of SiO₂, with no lattice to hold it. The etchant is met in hot phosphoric acid. Clusters and etchants are crossed systematically, so this needn't be a workable etch, and one step's rate isn't a film's etch rate.", "cluster_smiles": "O[Si:1](F)(O[SiH3])[O:2][SiH3]", "etchant_smiles": "[OH:3]P(O)(O)=O", "numbered_atoms": "1 is the centre, 2 leaves it, and 3 or an atom like it attacks. Protons on N, O, S and halogens are free to move, so the names are of the starting forms.", "total_charge": 0, "method": {"search": "A learned potential (OrbMol-v2), with a correction for the solvent that we fitted to DFT, searched at random for the complexes, intermediates and saddles, with protons passing directly or by way of the other molecules. It kept only paths on which the named etchant breaks the named bond, though a water may bind the centre too, and which leave the cluster's other bonds whole. So an attack by another of the molecules, on another bond or on a capping group may be faster. Most of that search ran on a quicker network that we taught to copy the potential, which then refined the lowest. All structures are closed shells, so no path by way of radicals, or of the solid's own electrons and holes, was searched.", "structures_and_vibrations": "B3LYP-D4 in PySCF, in a C-PCM continuum of water with SMD's radii (but at least 2 Å for metals), then converged the lowest candidates, followed each saddle downhill to both its ends by relaxations in short steps, and gave the vibrations, by differences of its forces. Its basis is def2-SVP on H to F, and def2-TZVP on heavier atoms without the main groups' f functions, with diffuse functions on N, chalcogens and halogens. Every structure, vibration and energy here is from DFT or beyond. ", "energies": "Final energies are single points by PySCF, in the def2-TZVPD basis with density fitting, in SMD's continuum of water at 25 °C, with SMD18's radii for Br and I and at least 2 Å for each metal. Elements past Kr have def2's scalar-relativistic core potentials, and there is no other relativity, no spin–orbit coupling and no counterpoise correction. The second continuum is C-PCM, with 1.2 times the van der Waals radii (1.32 Å for H, and at least 2.4 Å for metals) and no surface tensions. The values in a vacuum are on the same structures. There most ions with two or more negative charges don't bind their last electrons, which only the basis holds in. CCSD(T) is a composite estimate of its basis limit in a vacuum, with ωB97M-V's solvation energy added: Hartree–Fock in quadruple zeta, MP2's correlation extrapolated from triple and quadruple zeta (both by PySCF), and Psi4's DLPNO-CCSD(T) less its local MP2 in triple zeta, with its normal cut-offs, but for a tight one on pairs and looser ones on triples. The bases are jun-cc-pV(n+d)Z for H, B to F and Al to Cl, cc-pwCVnZ for the d block, and aug-cc-pwCVnZ less its highest diffuse shell for the heavier p block, with core potentials from Cu on. The d block's outer cores and the heavier p block's d shells are correlated, and other cores are frozen. On 14 small reactions of ours, the local approximation was 0.014 eV (0.6% of their mean size) from canonical CCSD(T) on average, and at most 0.04 eV (3%), and bound every complex a little too weakly.", "charges_and_bond_orders": "Charges, Wiberg's bond orders (both in intrinsic atomic orbitals) and frontier levels are ωB97M-V's in SMD. Atoms are numbered by their lines in that point's own structure, and angles are in degrees.", "free_energies": "A free energy adds to each method's energy the zero-point and thermal terms of a rigid rotor and harmonic oscillator, with Grimme's free-rotor entropy for soft modes, at 1 mol/L. Each state is the lowest arrangement that was found for it, with no symmetry number or entropy of conformers, so values are for one bond. Changes of conformer and of hydrogen bonds, the moves of protons away from an intermediate's centre or within the reactants' and products' complexes, and a metal's uptake of water are all taken to be fast.", "barriers_and_rates": "The barrier is the largest rise in free energy along the path, from the separate reactants, their complex, or any intermediate that is reached before that rise's top. B3LYP-D4, with estimated thermal terms, judges which minima off the path are so reached. But where such a minimum seemed deep enough to raise the barrier, and its way in lay within about 30 kJ/mol of that top, ωB97M-V at 25 °C settles it for all methods. Every method's barrier is along the path that is lowest by ωB97M-V, which needn't be its own lowest. Rates are Eyring's, with no tunnelling or recrossing. The continuum is that of pure water at 25 °C at every temperature, which is a rough stand-in for a hot or concentrated bath, and its own entropy is counted in the energy. Bringing molecules together costs a gas's entropy here, so a barrier from the separate reactants probably grows too fast with temperature, by roughly 15 kJ/mol in 100 K, and these rates give no reliable activation energy."}, "known_errors": "These calculations missed their check against measurements, in every method. On 31 measured rates of molecules in water, ωB97M-V's barriers are 13 kJ/mol (17%) off on average, which is over a hundredfold in rate. It orders 49 of 53 clearly different pairs of molecules' rates rightly, but its differences are about as far off as the measured ones are large. Against 19 etch rates of Si, Ge and their compounds, each taken as one site's barrier, it's 27 kJ/mol (30%) off, and orders only 16 of 21 clear pairs rightly, so it doesn't predict selectivities. Its 22 activation energies are 30 kJ/mol (51%) too low on average. No molecule tested an oxidation, fluoride's attack on Si, or any bond of Si or Ge but Si–O, and nothing tested HfO₂, ZrO₂, a low-k film or any III–V compound but AlN. For Si–O bonds, ωB97M-V's barriers are 13 kJ/mol (19%) too high on average for four methylsiloxanes with H₃O⁺ and OH⁻, but 30 (30%) too low against six etch rates of silica. In our own tests, three new searches in place of the one, with an earlier and less thorough way of following them up, moved 102 barriers by 4 kJ/mol (6%) on average, 13 of them by over 10, and by at most 26. Converging and vibrating the structures again in a triple-zeta basis on every atom moved 21 smaller cases' barriers by 1.2 kJ/mol (1.4%) on average, and by at most 4. The forces leave out the grid's response. Adding it, on a finer grid, moved 34 structures' free energies by 0.3 kJ/mol on average (0.4% of a typical barrier), and by at most 3.", "separate_reactants": {"about": "The zero of every level is the cluster alone at 1 mol/L, and the etchant together with its waters at 1 mol/L, each in the continuum.", "cluster": {"centre": "Si2", "centre's_charge": 2.02, "centre's_neighbours": [{"atoms": "Si2–O6", "group": "O(Si), which leaves", "length_ang": 1.603, "bond_order": 0.75, "charge": -1.02, "hydrogen_bonds_accepted": 0}, {"atoms": "Si2–O1", "group": "OH", "length_ang": 1.622, "bond_order": 0.77, "charge": -0.91, "hydrogen_bonds_accepted": 0, "angle_from_the_leaving_atom": 109}, {"atoms": "Si2–F3", "group": "F", "length_ang": 1.608, "bond_order": 0.62, "charge": -0.58, "hydrogen_bonds_accepted": 0, "angle_from_the_leaving_atom": 107}, {"atoms": "Si2–O4", "group": "O(Si)", "length_ang": 1.606, "bond_order": 0.75, "charge": -1.02, "hydrogen_bonds_accepted": 0, "angle_from_the_leaving_atom": 113}], "highest_filled_eV": -11.228, "lowest_empty_eV": 0.647}, "etchant_with_its_waters": {"molecules": "H₃PO₄ + 3 H₂O", "highest_filled_eV": -11.023, "imaginary_modes_counted_as_real_per_cm": ["14i"]}}, "mechanism": "associative: the centre takes a new group, and the bond breaks afterwards", "lowest_path_found": [{"point": "the reactants' complex", "molecules": "Si₃H₇O₃F + H₃PO₄ + 3 H₂O", "free_energy_at_25_C_kJ_per_mol": {"ωB97M-V": 11.4, "PBE0-D3(BJ)": 7.2, "r²SCAN-D4": 5.7, "LC-ωPBE-D3(BJ)": 9.6, "ωB97M-V in C-PCM": 13.2}, "energy_without_thermal_terms_by_ωB97M-V_kJ_per_mol": -56.5, "centre": "Si2", "centre's_charge": 2.0, "centre's_neighbours": [{"atoms": "Si2–O6", "group": "O(Si), which leaves", "length_ang": 1.608, "bond_order": 0.74, "charge": -1.01, "hydrogen_bonds_accepted": 0}, {"atoms": "Si2–O1", "group": "OH", "length_ang": 1.622, "bond_order": 0.77, "charge": -0.91, "hydrogen_bonds_accepted": 1, "angle_from_the_leaving_atom": 113}, {"atoms": "Si2–F3", "group": "F", "length_ang": 1.608, "bond_order": 0.62, "charge": -0.58, "hydrogen_bonds_accepted": 0, "angle_from_the_leaving_atom": 105}, {"atoms": "Si2–O4", "group": "O(Si)", "length_ang": 1.606, "bond_order": 0.75, "charge": -1.02, "hydrogen_bonds_accepted": 0, "angle_from_the_leaving_atom": 113}]}, {"point": "saddle 1", "what": "Between the two ends of its descents, Si2–O10 forms.", "unstable_mode_per_cm": "92i", "that_mode_mostly_changes": ["Si2–O10"], "free_energy_at_25_C_kJ_per_mol": {"ωB97M-V": 32.4, "PBE0-D3(BJ)": 33.6, "r²SCAN-D4": 30.8, "LC-ωPBE-D3(BJ)": 31.8, "ωB97M-V in C-PCM": 33.0}, "energy_without_thermal_terms_by_ωB97M-V_kJ_per_mol": -40.8, "centre": "Si2", "centre's_charge": 1.95, "centre's_neighbours": [{"atoms": "Si2–O6", "group": "O(Si), which leaves", "length_ang": 1.625, "bond_order": 0.73, "charge": -1.01, "hydrogen_bonds_accepted": 0}, {"atoms": "Si2–O1", "group": "OH", "length_ang": 1.668, "bond_order": 0.68, "charge": -0.85, "hydrogen_bonds_accepted": 2, "angle_from_the_leaving_atom": 119}, {"atoms": "Si2–F3", "group": "F", "length_ang": 1.654, "bond_order": 0.56, "charge": -0.62, "hydrogen_bonds_accepted": 0, "angle_from_the_leaving_atom": 97}, {"atoms": "Si2–O4", "group": "O(Si)", "length_ang": 1.624, "bond_order": 0.73, "charge": -1.01, "hydrogen_bonds_accepted": 0, "angle_from_the_leaving_atom": 119}, {"atoms": "Si2–O10", "group": "O(P)", "length_ang": 2.176, "bond_order": 0.24, "charge": -0.98, "hydrogen_bonds_accepted": 0, "angle_from_the_leaving_atom": 84}], "other_imaginary_modes_counted_as_real_per_cm": ["26i"]}, {"point": "intermediate 1", "what": "an adduct", "molecules": "Si₃H₁₀PO₇F + 3 H₂O", "free_energy_at_25_C_kJ_per_mol": {"ωB97M-V": 32.1, "PBE0-D3(BJ)": 30.4, "r²SCAN-D4": 27.8, "LC-ωPBE-D3(BJ)": 28.3, "ωB97M-V in C-PCM": 33.8}, "energy_without_thermal_terms_by_ωB97M-V_kJ_per_mol": -41.1, "centre": "Si2", "centre's_charge": 1.93, "centre's_neighbours": [{"atoms": "Si2–O6", "group": "O(Si), which leaves", "length_ang": 1.644, "bond_order": 0.71, "charge": -1.02, "hydrogen_bonds_accepted": 0}, {"atoms": "Si2–O1", "group": "OH", "length_ang": 1.686, "bond_order": 0.66, "charge": -0.84, "hydrogen_bonds_accepted": 2, "angle_from_the_leaving_atom": 121}, {"atoms": "Si2–F3", "group": "F", "length_ang": 1.687, "bond_order": 0.52, "charge": -0.64, "hydrogen_bonds_accepted": 0, "angle_from_the_leaving_atom": 93}, {"atoms": "Si2–O4", "group": "O(Si)", "length_ang": 1.643, "bond_order": 0.7, "charge": -1.02, "hydrogen_bonds_accepted": 0, "angle_from_the_leaving_atom": 119}, {"atoms": "Si2–O10", "group": "O(P)", "length_ang": 1.921, "bond_order": 0.38, "charge": -0.97, "hydrogen_bonds_accepted": 0, "angle_from_the_leaving_atom": 88}], "imaginary_modes_counted_as_real_per_cm": ["142i"]}, {"point": "saddle 2", "what": "Between the two ends of its descents, H29 moves from O14 to O6.", "unstable_mode_per_cm": "466i", "that_mode_mostly_changes": ["O6–H29", "O14–H29"], "free_energy_at_25_C_kJ_per_mol": {"ωB97M-V": 53.8, "PBE0-D3(BJ)": 50.7, "r²SCAN-D4": 43.8, "LC-ωPBE-D3(BJ)": 49.9, "ωB97M-V in C-PCM": 58.7}, "energy_without_thermal_terms_by_ωB97M-V_kJ_per_mol": -20.5, "centre": "Si2", "centre's_charge": 1.92, "centre's_neighbours": [{"atoms": "Si2–O6", "group": "O(Si), which leaves", "length_ang": 1.811, "bond_order": 0.47, "charge": -0.92, "hydrogen_bonds_accepted": 1}, {"atoms": "Si2–O1", "group": "OH", "length_ang": 1.654, "bond_order": 0.75, "charge": -0.91, "hydrogen_bonds_accepted": 0, "angle_from_the_leaving_atom": 90}, {"atoms": "Si2–F3", "group": "F", "length_ang": 1.738, "bond_order": 0.48, "charge": -0.61, "hydrogen_bonds_accepted": 1, "angle_from_the_leaving_atom": 178}, {"atoms": "Si2–O4", "group": "O(Si)", "length_ang": 1.652, "bond_order": 0.68, "charge": -1.01, "hydrogen_bonds_accepted": 0, "angle_from_the_leaving_atom": 88}, {"atoms": "Si2–O12", "group": "O(P)", "length_ang": 1.682, "bond_order": 0.61, "charge": -0.97, "hydrogen_bonds_accepted": 0, "angle_from_the_leaving_atom": 90}], "other_changing_bonds": [{"atoms": "O6–H29", "length_ang": 1.247, "bond_order": 0.37}, {"atoms": "O14–H29", "length_ang": 1.174, "bond_order": 0.45}]}, {"point": "intermediate 2", "what": "an adduct", "molecules": "Si₃H₁₀PO₇F + 3 H₂O", "free_energy_at_25_C_kJ_per_mol": {"ωB97M-V": 52.6, "PBE0-D3(BJ)": 53.6, "r²SCAN-D4": 48.9, "LC-ωPBE-D3(BJ)": 51.2, "ωB97M-V in C-PCM": 54.9}, "energy_without_thermal_terms_by_ωB97M-V_kJ_per_mol": -26.0, "centre": "Si2", "centre's_charge": 1.93, "centre's_neighbours": [{"atoms": "Si2–O6", "group": "OH(Si), which leaves", "length_ang": 1.94, "bond_order": 0.37, "charge": -0.85, "hydrogen_bonds_accepted": 0}, {"atoms": "Si2–O1", "group": "OH", "length_ang": 1.643, "bond_order": 0.76, "charge": -0.9, "hydrogen_bonds_accepted": 0, "angle_from_the_leaving_atom": 90}, {"atoms": "Si2–F3", "group": "F", "length_ang": 1.69, "bond_order": 0.51, "charge": -0.6, "hydrogen_bonds_accepted": 1, "angle_from_the_leaving_atom": 179}, {"atoms": "Si2–O4", "group": "O(Si)", "length_ang": 1.639, "bond_order": 0.69, "charge": -1.01, "hydrogen_bonds_accepted": 0, "angle_from_the_leaving_atom": 85}, {"atoms": "Si2–O12", "group": "O(P)", "length_ang": 1.667, "bond_order": 0.63, "charge": -0.97, "hydrogen_bonds_accepted": 0, "angle_from_the_leaving_atom": 88}]}, {"point": "saddle 3", "what": "Between the two ends of its descents, Si2–O6 breaks.", "unstable_mode_per_cm": "127i", "that_mode_mostly_changes": ["Si2–O6"], "free_energy_at_25_C_kJ_per_mol": {"ωB97M-V": 53.9, "PBE0-D3(BJ)": 54.5, "r²SCAN-D4": 51.8, "LC-ωPBE-D3(BJ)": 54.9, "ωB97M-V in C-PCM": 56.8}, "energy_without_thermal_terms_by_ωB97M-V_kJ_per_mol": -21.6, "centre": "Si2", "centre's_charge": 1.96, "centre's_neighbours": [{"atoms": "Si2–O6", "group": "OH(Si), which leaves", "length_ang": 2.284, "bond_order": 0.2, "charge": -0.88, "hydrogen_bonds_accepted": 0}, {"atoms": "Si2–O1", "group": "OH", "length_ang": 1.625, "bond_order": 0.79, "charge": -0.89, "hydrogen_bonds_accepted": 0, "angle_from_the_leaving_atom": 82}, {"atoms": "Si2–F3", "group": "F", "length_ang": 1.65, "bond_order": 0.56, "charge": -0.59, "hydrogen_bonds_accepted": 1, "angle_from_the_leaving_atom": 179}, {"atoms": "Si2–O4", "group": "O(Si)", "length_ang": 1.617, "bond_order": 0.72, "charge": -1.01, "hydrogen_bonds_accepted": 0, "angle_from_the_leaving_atom": 81}, {"atoms": "Si2–O12", "group": "O(P)", "length_ang": 1.641, "bond_order": 0.67, "charge": -0.97, "hydrogen_bonds_accepted": 0, "angle_from_the_leaving_atom": 83}]}, {"point": "the products' complex", "molecules": "Si₂H₆PO₆F + SiH₄O + 3 H₂O", "free_energy_at_25_C_kJ_per_mol": {"ωB97M-V": 32.0, "PBE0-D3(BJ)": 24.6, "r²SCAN-D4": 23.4, "LC-ωPBE-D3(BJ)": 29.3, "ωB97M-V in C-PCM": 27.3}, "energy_without_thermal_terms_by_ωB97M-V_kJ_per_mol": -36.7, "centre": "Si2", "centre's_charge": 2.01, "centre's_neighbours": [{"atoms": "Si2–O6", "group": "OH(Si), which leaves", "length_ang": 3.883, "bond_order": 0, "charge": -0.9, "hydrogen_bonds_accepted": 1}, {"atoms": "Si2–O1", "group": "OH", "length_ang": 1.604, "bond_order": 0.82, "charge": -0.93, "hydrogen_bonds_accepted": 0}, {"atoms": "Si2–F3", "group": "F", "length_ang": 1.601, "bond_order": 0.64, "charge": -0.58, "hydrogen_bonds_accepted": 0}, {"atoms": "Si2–O4", "group": "O(Si)", "length_ang": 1.601, "bond_order": 0.76, "charge": -1.01, "hydrogen_bonds_accepted": 0}, {"atoms": "Si2–O8", "group": "O(P)", "length_ang": 1.64, "bond_order": 0.68, "charge": -0.98, "hydrogen_bonds_accepted": 0}]}], "barrier": {"at_25_C_kJ_per_mol": {"ωB97M-V": 53.9, "PBE0-D3(BJ)": 54.5, "r²SCAN-D4": 51.8, "LC-ωPBE-D3(BJ)": 54.9, "ωB97M-V in C-PCM": 58.7}, "range_over_the_methods_kJ_per_mol": 6.9, "that_range_as_percent_of_ωB97M-V's_barrier": 13, "by_ωB97M-V_it_runs": "from the separate reactants to saddle 3", "its_parts_by_ωB97M-V_kJ_per_mol": {"energy_in_a_vacuum": -100.3, "the_continuum": 78.7, "zero_point_energy": 11.2, "thermal_enthalpy": -4.6, "minus_T_times_entropy": 68.9}, "the_same_rise_by_the_structures'_B3LYP-D4_kJ_per_mol": 52.4}, "rates": [{"celsius": 25, "barrier_by_ωB97M-V_kJ_per_mol": 53.9, "log10_of_the_rate_per_second_with_1_mol_per_L_of_etchant": {"ωB97M-V": 3.4, "PBE0-D3(BJ)": 3.2, "r²SCAN-D4": 3.7, "LC-ωPBE-D3(BJ)": 3.2, "ωB97M-V in C-PCM": 2.5}, "log10_of_the_dilute_rate_constant_from_the_separate_reactants_by_ωB97M-V_L_per_mol_s": 3.4}, {"celsius": 80, "barrier_by_ωB97M-V_kJ_per_mol": 66.8, "log10_of_the_rate_per_second_with_1_mol_per_L_of_etchant": {"ωB97M-V": 3.0, "PBE0-D3(BJ)": 3.0, "r²SCAN-D4": 3.4, "LC-ωPBE-D3(BJ)": 2.9, "ωB97M-V in C-PCM": 2.3}}, {"celsius": 160, "barrier_by_ωB97M-V_kJ_per_mol": 85.6, "log10_of_the_rate_per_second_with_1_mol_per_L_of_etchant": {"ωB97M-V": 2.6, "PBE0-D3(BJ)": 2.8, "r²SCAN-D4": 3.1, "LC-ωPBE-D3(BJ)": 2.8, "ωB97M-V in C-PCM": 2.1}}], "net_reaction": {"about": "That bond's reaction with the neutral reagent, between separate molecules in the continuum with no explicit water, each at 1 mol/L but for water, which is pure. Against eight measured equilibria, ωB97M-V's net reactions are 28 kJ/mol (109%) too favourable for the four in which HF replaces a borate's OH, and 6 (47%) off on average for the rest.", "smiles": "O=P(O)(O)O + O[Si](F)(O[SiH3])O[SiH3] >> O=P(O)(O)O[Si](O)(F)O[SiH3] + O[SiH3]", "free_energy_at_25_C_kJ_per_mol": {"ωB97M-V": 14.8, "PBE0-D3(BJ)": 15.1, "r²SCAN-D4": 15.4, "LC-ωPBE-D3(BJ)": 14.2, "CCSD(T)": 16.3, "ωB97M-V in C-PCM": 18.2}, "energy_without_thermal_terms_by_ωB97M-V_kJ_per_mol": 8.7}, "other_saddles_or_held_points": {"about": "These are the structures' own B3LYP-D4 energies, with no thermal terms, above the reactants' complex. None is on the paths above.", "list": [{"between": ["the products' complex", "intermediate 1"], "is_a_saddle": true, "energy_kJ_per_mol": 64.5, "changing_bonds_ang": ["Si–O 1.86", "O–H 1.23", "O–H 1.18"]}]}, "starts_in_the_search": 10606, "doubts": ["Some of these results are doubtful; see the notes after them."], "series": ["Si(OSiH₃)–OSiH₃, with OH or F on the centre, in which what changes is the number of F groups on the centre", "Si(OSiH₃)(OH)F–OSiH₃ with each etchant"], "structures_ang": {"the separate cluster": ["O -0.036 1.935 1.683", "Si -0.696 0.693 0.876", "F -2.232 0.541 1.327", "O 0.033 -0.699 1.204", "Si 0.593 -2.206 0.819", "O -0.705 1.048 -0.687", "Si 0.006 1.162 -2.175", "H 0.151 1.854 2.631", "H -0.295 -3.216 1.436", "H 1.966 -2.336 1.355", "H 0.599 -2.362 -0.654", "H 0.377 2.574 -2.418", "H -0.974 0.709 -3.186", "H 1.213 0.304 -2.208"], "the reactants' complex": ["O 1.174 2.459 1.143", "Si -0.443 2.576 1.182", "F -0.759 4.069 1.687", "O -1.109 1.568 2.240", "Si -1.833 0.151 2.680", "O -1.103 2.474 -0.281", "Si -1.648 1.677 -1.616", "O 1.853 -2.356 0.899", "P 1.615 -0.852 0.568", "O 2.036 0.032 1.689", "O 0.085 -0.607 0.275", "O 2.391 -0.604 -0.778", "O -0.931 -2.111 -1.648", "O 0.927 -3.996 -0.841", "O 2.411 1.935 -1.363", "H 1.567 1.588 1.444", "H -2.595 -0.414 1.545", "H -0.813 -0.807 3.157", "H -2.763 0.472 3.788", "H -2.391 2.655 -2.443", "H -0.499 1.144 -2.382", "H -2.547 0.575 -1.210", "H -0.819 -1.748 -2.543", "H -1.884 -2.274 -1.555", "H -0.318 -1.151 -0.466", "H 1.502 -3.045 0.220", "H 0.187 -3.460 -1.211", "H 0.510 -4.777 -0.443", "H 2.402 0.371 -1.072", "H 1.975 2.305 -0.564", "H 1.820 2.154 -2.100"], "saddle 1": ["O 1.657 1.359 1.104", "Si 0.055 1.817 1.028", "F 0.215 3.135 2.013", "O -1.016 1.009 1.943", "Si -1.919 -0.373 1.957", "O -0.468 2.613 -0.288", "Si -1.156 2.318 -1.761", "O 1.013 -2.200 -0.130", "P 0.432 -1.079 -1.058", "O -0.101 0.074 -0.266", "O -0.634 -1.782 -1.949", "O 1.503 -0.660 -2.114", "O -2.579 -3.006 -0.775", "O 2.182 -1.236 1.951", "O 3.064 1.185 -1.272", "H 2.187 1.946 1.670", "H -2.741 -0.304 3.189", "H -2.820 -0.442 0.785", "H -1.063 -1.577 2.020", "H -2.335 1.432 -1.637", "H -1.597 3.640 -2.270", "H -0.179 1.745 -2.711", "H -2.996 -3.662 -1.356", "H -3.289 -2.385 -0.544", "H -1.399 -2.257 -1.474", "H 1.467 -1.866 0.725", "H 2.046 -0.281 1.755", "H 1.683 -1.403 2.766", "H 2.162 0.067 -1.811", "H 3.965 0.868 -1.107", "H 2.661 1.307 -0.381"], "intermediate 1": ["O 1.684 1.307 1.069", "Si 0.051 1.692 0.910", "F 0.231 3.045 1.901", "O -1.044 0.992 1.915", "Si -1.962 -0.373 1.990", "O -0.481 2.590 -0.359", "Si -1.250 2.355 -1.797", "O 1.020 -2.136 -0.136", "P 0.441 -1.008 -1.042", "O -0.083 0.137 -0.209", "O -0.662 -1.656 -1.916", "O 1.486 -0.552 -2.097", "O -2.517 -3.001 -0.773", "O 2.206 -1.256 1.944", "O 3.192 1.112 -1.218", "H 2.147 1.934 1.649", "H -2.773 -0.268 3.227", "H -2.872 -0.475 0.825", "H -1.118 -1.588 2.069", "H -2.448 1.498 -1.625", "H -1.671 3.692 -2.278", "H -0.346 1.745 -2.799", "H -2.885 -3.675 -1.367", "H -3.269 -2.433 -0.537", "H -1.404 -2.185 -1.445", "H 1.490 -1.831 0.731", "H 2.088 -0.294 1.760", "H 1.704 -1.427 2.756", "H 2.216 0.107 -1.775", "H 4.054 0.704 -1.040", "H 2.775 1.249 -0.334"], "saddle 2": ["O -0.872 -0.944 -2.593", "Si -0.198 -0.366 -1.198", "F 0.955 -1.666 -1.140", "O 1.015 0.755 -1.171", "Si 2.655 0.794 -1.344", "O -1.384 1.003 -1.203", "Si -0.985 2.622 -1.372", "O -2.724 -0.329 1.838", "P -1.269 -0.599 1.695", "O -0.829 -1.857 2.532", "O -0.422 0.632 2.159", "O -0.854 -0.948 0.237", "O 2.041 0.011 2.566", "O -3.627 0.486 -0.472", "O 1.529 -2.469 1.454", "H -0.481 -1.771 -2.912", "H 3.069 0.106 -2.590", "H 3.324 0.161 -0.183", "H 3.042 2.222 -1.414", "H -2.294 3.319 -1.419", "H -0.259 2.862 -2.637", "H -0.215 3.127 -0.216", "H -4.026 -0.238 -0.985", "H 0.055 -2.224 2.225", "H 0.577 0.451 2.305", "H 2.697 0.527 2.072", "H 2.061 -0.891 2.168", "H -3.434 0.129 0.455", "H -2.561 0.732 -0.897", "H 2.014 -3.303 1.550", "H 1.397 -2.329 0.491"], "intermediate 2": ["O -0.502 -1.060 -2.726", "Si 0.003 -0.547 -1.249", "F 1.147 -1.786 -1.147", "O 1.096 0.656 -1.038", "Si 2.727 0.923 -1.031", "O -1.293 0.895 -1.326", "Si -0.908 2.545 -1.330", "O -2.846 -0.773 1.566", "P -1.367 -0.831 1.507", "O -0.794 -2.002 2.390", "O -0.725 0.515 1.979", "O -0.825 -1.136 0.072", "O 1.815 0.363 2.343", "O -3.690 0.242 -0.831", "O 1.715 -2.312 1.563", "H -1.185 -0.525 -3.157", "H 3.440 -0.106 -0.245", "H 2.944 2.261 -0.438", "H 3.227 0.909 -2.427", "H -0.050 2.844 -2.492", "H -0.271 2.946 -0.062", "H -2.218 3.220 -1.472", "H -4.024 -0.458 -1.414", "H 0.159 -2.232 2.166", "H 0.288 0.498 2.144", "H 2.056 0.452 3.278", "H 1.967 -0.585 2.122", "H -3.554 -0.185 0.051", "H -2.290 0.631 -1.190", "H 2.295 -3.048 1.809", "H 1.663 -2.313 0.586"], "saddle 3": ["O -0.715 -1.064 -2.643", "Si -0.033 -0.672 -1.221", "F 0.994 -1.960 -1.134", "O 1.029 0.542 -1.106", "Si 2.629 0.924 -1.285", "O -1.469 1.098 -1.368", "Si -0.956 2.685 -1.332", "O -2.652 -0.348 1.840", "P -1.223 -0.658 1.621", "O -0.780 -1.934 2.423", "O -0.296 0.534 2.016", "O -0.917 -1.010 0.120", "O 2.124 -0.147 2.516", "O -3.849 0.569 -0.429", "O 1.607 -2.694 1.561", "H -1.364 -0.430 -2.983", "H 2.735 2.396 -1.195", "H 3.109 0.452 -2.605", "H 3.418 0.288 -0.206", "H -2.160 3.543 -1.453", "H -0.057 2.917 -2.482", "H -0.258 3.005 -0.067", "H -4.297 -0.153 -0.896", "H 0.116 -2.309 2.157", "H 0.693 0.312 2.191", "H 2.811 0.327 2.023", "H 2.142 -1.070 2.176", "H -3.544 0.182 0.429", "H -2.412 0.896 -1.063", "H 2.016 -3.539 1.804", "H 1.556 -2.682 0.587"], "the products' complex": ["O 1.134 -0.769 2.178", "Si 0.668 -1.449 0.802", "F 1.284 -2.927 0.783", "O -0.920 -1.559 0.633", "Si -2.307 -2.237 0.036", "O -0.964 2.074 0.811", "Si -2.382 1.549 1.491", "O 1.340 -0.671 -0.475", "P 1.014 0.254 -1.720", "O 2.295 1.095 -1.971", "O 0.968 -0.692 -2.959", "O -0.229 1.039 -1.490", "O -0.150 -2.930 -2.381", "O 2.940 2.711 -0.119", "O 1.432 1.865 2.002", "H 1.287 0.220 2.201", "H -2.650 -1.605 -1.254", "H -2.121 -3.696 -0.122", "H -3.376 -1.975 1.025", "H -3.199 0.847 0.472", "H -2.104 0.636 2.625", "H -3.118 2.732 1.999", "H -0.692 1.699 -0.076", "H 2.667 3.622 -0.310", "H 0.504 -1.588 -2.798", "H -0.829 -3.248 -2.998", "H 0.497 -3.651 -2.321", "H 2.430 2.448 0.690", "H 2.541 1.782 -1.234", "H 1.519 2.365 2.828", "H 0.523 2.061 1.652"]}, "notes_on_the_results": {"doubts": ["For intermediate 1: a further imaginary mode of 142i cm⁻¹ remained, though it was pushed along that mode and relaxed again."]}, "run_times": ["search by a learned potential (OrbMol-v2) plus a model of solvation (31 atoms): 654 s on 32 vCPUs (AMD EPYC).", "convergence of saddles, with the descents to their ends, by B3LYP-D4 in C-PCM water, in PySCF, 4 runs (31 atoms): 846 to 1,187 s each on 16 vCPUs (AMD EPYC, Intel Xeon).", "relaxation of the lowest candidates by B3LYP-D4 in C-PCM water, in PySCF, 6 runs (31 atoms): 280 to 897 s each on 16 vCPUs (AMD EPYC, Intel Xeon).", "vibrations by B3LYP-D4 in C-PCM water, in PySCF, 8 runs (31 atoms): 1,001 to 1,542 s each on 32 vCPUs (AMD EPYC, Intel Xeon).", "def2-TZVPD single points in PySCF, in four functionals in SMD water, and in ωB97M-V also in C-PCM and a vacuum, 9 runs (31 atoms): 863 to 1,254 s each on 8 vCPUs (AMD EPYC, Intel Xeon).", "search by a learned potential (OrbMol-v2) plus a model of solvation, 4 runs (14 to 17 atoms): 109 to 428 s each on 16 vCPUs (AMD EPYC, Intel Xeon).", "relaxation of the lowest candidates by B3LYP-D4 in C-PCM water, in PySCF, 5 runs (6 to 17 atoms): 17 to 327 s each on 4 vCPUs (AMD EPYC, Intel Xeon).", "vibrations by B3LYP-D4 in C-PCM water, in PySCF, 4 runs (14 to 17 atoms): 130 to 239 s each on 16 vCPUs (AMD EPYC).", "def2-TZVPD single points in PySCF, in four functionals in SMD water, and in ωB97M-V also in C-PCM and a vacuum, 6 runs (6 to 17 atoms): 39 to 293 s each on 4 vCPUs (AMD EPYC, Intel Xeon).", "search by a learned potential (OrbMol-v2) plus a model of solvation, 2 runs (6 to 8 atoms): 18 to 161 s each on 4 vCPUs (AMD EPYC).", "vibrations by B3LYP-D4 in C-PCM water, in PySCF, 2 runs (6 to 8 atoms): 21 to 79 s each on 4 vCPUs (AMD EPYC).", "relaxation of the lowest candidates by B3LYP-D4 in C-PCM water, in PySCF (16 atoms): 316 s on 8 vCPUs (Intel Xeon)."]}